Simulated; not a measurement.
{"formula": "BaMnPtO6", "space_group": "P312", "property": "orbital make-up of the electronic states", "method": {"name": "r²SCAN, with Löwdin's projections of the states", "program": "our DFT code", "known_error": "In our tests on 61 crystals, our DFT code and VASP agreed within 0.05 eV on a centre and 1 point on a share nine times in ten, but another choice of orbitals often changes a share by 10 to 60% of itself, and typically moves a centre by 0.1 eV, or by 0.3 for an early metal's d and 0.7 for a metal's p."}, "notes": ["Our DFT code projects the states on free atoms' orbitals, made orthogonal by Löwdin's method, and our own script averages over energy, so counts and shares are approximate.", "A shell's centre is the mean energy of the middle 80% of its filled states, over all its element's atoms, and its marks are the means around their 10% and 90% points. Its count includes its share of the bonds, so a formally empty shell has one too.", "What a shell has below the lowest energy that is counted, as in the 2s bands of N, O and F, is left out, so its count can be short.", "Energies are from the valence-band top, and states are counted down to −12 eV, or −17 for Ba 5p. A shell may have gaps between its marks, so its centre is a mean and needn't be a level. Weight in a distant band can pull a mark far out, and the centre too.", "The shares of the highest filled and the lowest empty state are means over any states that are degenerate with them. Those within 0.3 eV can differ, since a flatter band nearby can outweigh that state.", "The rest of the states lies in shells that aren't named, such as most elements' outer s, or in no orbital, as between the atoms. Most metals' empty p shells aren't projected on, so their neighbours' counts and shares take in part of that weight.", "The empty d shell of Ba is projected on for the shares, and not for the counts.", "The d shell of Ba is wide enough to take in part of the neighbours' states, so its weight in the filled states can be too high.", "These states are calculated without spin–orbit coupling, which would split Ba 5p and Pt 5d, and could mix or swap the make-up of the band edges.", "The remaining notes are on the crystal's structure and ground state.", "With spin–orbit coupling a gap in r²SCAN is usually too narrow, so it needn't be nearer the real one than the gap without.", "The magnetic orders were compared without spin–orbit coupling, which is strong on Pt, and can change which is lowest.", "r²SCAN can choose the wrong magnetic order, or give one to a crystal that really has none."], "caution": "The crystal's structure or ground state is in some doubt; see the notes after the results.", "values": {"filled_shells": {"Ba 5p": {"electrons_per_atom": 5.9, "centre_eV": -10.73, "lower_mark_eV": -10.8, "upper_mark_eV": -9.5}, "Mn 3d": {"electrons_per_atom": 4.8, "centre_eV": -3.39, "lower_mark_eV": -6.0, "upper_mark_eV": -0.7}, "Pt 5d": {"electrons_per_atom": 7.1, "centre_eV": -4.88, "lower_mark_eV": -6.6, "upper_mark_eV": -0.6}, "O 2p": {"electrons_per_atom": 4.9, "centre_eV": -3.01, "lower_mark_eV": -6.2, "upper_mark_eV": -0.7}}, "shares_within_0.3_eV_of_the_valence_band_top_percent": {"O 2p": 65, "Pt 5d": 22, "Mn 3d": 9, "Ba 5d": 2, "the rest": 2}, "shares_within_0.3_eV_of_the_conduction_band_bottom_percent": {"O 2p": 59, "Pt 5d": 28, "Mn 3d": 8, "Ba 5d": 2, "the rest": 3}, "shares_of_the_highest_filled_state_percent": {"O 2p": 68, "Pt 5d": 18, "Mn 3d": 11, "Ba 5d": 2, "the rest": 2}, "shares_of_the_lowest_empty_state_percent": {"O 2p": 61, "Pt 5d": 33, "Mn 3d": 2, "Ba 5d": 2, "the rest": 2}}, "structure": {"cell": {"a": 5.119, "c": 5.71}, "sites": [["Ba", "1a", 0, 0, 0], ["Mn", "1d", "1/3", "2/3", 0.5], ["Pt", "1f", "2/3", "1/3", 0.5], ["O", "6l", 0.0113, 0.3929, 0.6867]], "relaxed_in": "r²SCAN", "starting_structure": "a calculated one from the Alexandria database"}, "ground_state": {"method": "r²SCAN", "program": "our DFT code", "energy_above_hull_meV_per_atom": 79, "magnetic_order": "antiferromagnetic"}, "notes_on_the_results": {"notes": ["The highest energy at which Ba 5p holds most of the states is −10.51 eV, and the next band begins 3.65 eV above that.", "The remaining notes are on the crystal's structure and ground state.", "Without a U, the gap in r²SCAN of a compound with moments on an open d shell can be several times too narrow."]}, "run_times": {"this_property": ["Our DFT code, r²SCAN single point with density of states, 2 runs (18 atoms, 147 k-points, 845-point k-mesh for the density of states, spin-polarised): 40 to 44 s each on 16 vCPUs (AMD EPYC).", "Of these, the runs added for the analysis of the shells (methods run: r²SCAN) used 11 vCPU-minutes.", "Of these, the runs added for the analysis of the band edges (methods run: r²SCAN) used 12 vCPU-minutes.", "A calculation may also rest on runs that weren't added for it."]}}